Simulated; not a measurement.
{"formula": "WSe2", "space_group": "P6_3/mmc", "property": "the band gap as a Kohn–Sham gap plus an explicit derivative discontinuity", "method": {"name": "the GLLB-SC potential, starting from the crystal as relaxed in r²SCAN+rVV10", "program": "GPAW 26.7.0", "run_in": "GLLB-SC", "in_general": "Kuisma and colleagues' potential (2010) models exact exchange, and jumps when an electron is added. It runs self-consistently on the ground state's structure, in any antiferromagnetic order, without spin–orbit coupling. Against measured gaps (Tran and Blaha's list, 2017), at measured cells, ours err by 0.35 eV without bias for 29 common s–p semiconductors. They average 0.8 eV too high for 19 wide-gap insulators, and 0.9 too low for four copper(I) compounds. GPAW gives the levels and the discontinuity, and our own scripts find the band edges. Any check in JDFTx uses pseudopotentials from an atomic solver of our own, since it can't read GPAW's files."}, "values": {"band_gap_in_GLLB-SC_in_eV": 1.58, "excess_of_the_least_direct_gap_over_the_band_gap_in_GLLB-SC_in_eV": 0.33}, "structure": {"cell": {"a": 3.3, "c": 13.149}, "sites": [["W", "2c", "1/3", "2/3", 0.25], ["Se", "4f", "1/3", "2/3", 0.6233]], "relaxed_in": "r²SCAN+rVV10", "starting_structure": "a measured one from the Crystallography Open Database"}, "notes_on_the_results": {"notes": ["Band gap in GLLB-SC, by GPAW, on the structure that r²SCAN+rVV10 gave: 1.58 eV, indirect, from Γ to a point near k = (0.18, 0.18, 0). The least direct gap is 1.90 eV, at K. Here k is in the reciprocal axes of the conventional cell.", "The Kohn–Sham levels lie 1.14 eV apart, and the derivative discontinuity raises the empty ones by 0.43 eV.", "Band gap in r²SCAN+rVV10 itself, by our DFT code in the ground state: 1.12 eV, indirect, from Γ to a point near k = (0.18, 0.18, 0)."]}, "run_times": {"this_calculation": ["GPAW, GLLB-SC ground state and band-edge search (6 atoms, 98 k-points): 39 s on 16 vCPUs (Intel Xeon)."]}}